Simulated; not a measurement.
{"step": "cyclo[CH2CH2CH2CH2CH2]* → cyclo[CH2CH2CH2CH2CH]* + H*", "face": "η₂-CuAl(001)", "about": "Part of a network of reactions for the thermal atomic layer deposition of CuAl on itself. The slab was cut from the crystal at rev-vdW-DF2's lattice (a = 12.064, b = 4.085, c = 6.914 Å), and is 11.3 Å thick, with its lowest 70% of atoms held and Al and Cu outermost. That cell is monoclinic, with β = 124.9°. In rev-vdW-DF2 it had the lowest surface energy of 43 endings of 6 low-index faces that aren't polar, each in its smallest cell, at chemical potentials midway between those of the film's equilibria with its two neighbouring solids. In rev-vdW-DF2's tests of this slab with Cl, CO and an adatom, a finer k-mesh than the energies' moved an energy of adsorption by up to 0.02 eV (1.6%), a wider cell (where the site was the same) by 0.01 eV (1.1%), and more held layers by 0.05 eV (3.6%), where the percentages are of those energies' mean size. The film is taken to be this form of the crystal, though it may grow in another, or be amorphous.", "method": "Plane-wave PAW DFT in our DFT code. rev-vdW-DF2 made the structures and vibrations, from starts that learned potentials proposed, and r²SCAN+rVV10, optB88-vdW and RPBE are single points on those structures. optB88-vdW is close kin to rev-vdW-DF2, so their agreement shows little, and RPBE has no dispersion, so it binds large fragments too weakly. A star marks what is adsorbed. Each fragment is alone in its cell on a clean face, where a film that grows is crowded and rough. Energies are electronic, with no zero-point energy unless they say so. The slab is Al60Cu55, with its lowest 80 atoms held, in a cell of 1.23 nm² by 30 Å, with a dipole correction. Its k-mesh is 2×2 shifted for structures and 3×3 shifted for energies, which are extrapolated from a Gaussian smearing of 0.2 eV. Each energy had a search for lower electronic states. rev-vdW-DF2's also tested for a magnet, and the other methods have spin only where it found one. Wavenumbers are with the slab held still, so by the reduced mass the stretch of a bond to one of its atoms is too low, by up to about half where that atom is much the lighter. Reactants and products are each at their lowest found, and apart, from runs that aren't among those timed here. Free molecules and solids were relaxed in rev-vdW-DF2 too, in cells and meshes of their own, and each method has one cutoff for them and the slab. Atoms count as bonded within 1.22 times the sum of their covalent radii plus 0.1 Å, and hollows of different stacking aren't told apart.", "search": "The learned potential PET-MAD began 18 scans and 40 guesses with the bonds half made, and refined the lowest, which it also tried at 24 other places. Another learned potential climbed from 32 copies of the lowest tops. DFT tried 4 of the lowest paths, and a lower one may exist. Moves between sites and conformers are taken to be faster than the step. One calculator jumped between all these structures, which is the likely cause of any warning on its trajectory's energy.", "known_errors": ["Against 15 barriers of small molecules on Ru, Rh, Ir and NiAl, derived from measurements (three are those of functionals that match molecular beams, one of them RPBE), the mean absolute error was 0.41 eV (46% of the mean size) in rev-vdW-DF2, 0.50 (55%) in r²SCAN+rVV10, 0.35 (39%) in optB88-vdW and 0.16 (18%) in RPBE. On average rev-vdW-DF2 put the 7 from the gas 0.56 eV (77%) too low, the 5 splittings on the surface 0.29 eV (31%) too low and the 3 recombinations 0.28 eV (22%) too high. In rev-vdW-DF2, 29 differences between them of over 0.2 eV (0.87 on average) were 58% off, and 86% had the right sign. So rev-vdW-DF2 missed our pass mark (0.2 eV and 25%, with differences under 50% off and 85% right in sign). RPBE met it. Trends between faces are barely tested. No measured case had a halogen, a precursor or a large ligand, or was on Mo or a silicide.", "A random 162 steps were searched again on PET-MAD alone, about three times as hard and from another seed. In rev-vdW-DF2 its top was over 0.1 eV lower (about 14% of a typical barrier) in 24, and that much higher in 11. Only 10 of the lower ones were converged saddles that lead to the products, and those were at most 0.5 eV lower.", "As a test of the program alone, VASP made r²SCAN+rVV10 single points on the same structures for 1099 steps of smaller fragments without spin. Its barriers differed from our DFT code's by a mean 0.004 eV (0.6% of their mean size), and by at most 0.03."], "outcome": "The top is a saddle that was converged on DFT's forces, with a negative curvature along its mode. DFT relaxations from its two sides gave the structures before and after it. Those could stop at 0.05 eV/Å, so either may be a shelf and no true minimum.", "top_above_the_reactants_eV": {"rev-vdW-DF2": 1.25, "r²SCAN+rVV10": 1.27, "optB88-vdW": 1.32, "RPBE": 1.45, "range": "0.20 eV, 15% of their mean size (0.07 eV without RPBE)"}, "top_above_the_free_molecule_eV": {"rev-vdW-DF2": 0.84, "r²SCAN+rVV10": 0.85, "optB88-vdW": 0.81, "RPBE": 1.64, "range": "0.83 eV, 80% of their mean size (0.04 eV without RPBE)", "signs": "agree"}, "reaction_energy_eV": {"rev-vdW-DF2": -0.1, "r²SCAN+rVV10": -0.02, "optB88-vdW": -0.18, "RPBE": 0.17, "range": "0.35 eV, 298% of their mean size (0.16 eV without RPBE)", "signs": "differ, but only by RPBE's"}, "rates": {"about": "By transition-state theory, at kT/h over the highest in free energy of the top and the two sides, with no tunnelling, diffusion or count of equivalent paths. Where two fragments meet, a constant is per site, and is to be multiplied by both coverages. The adsorbate's atoms vibrate harmonically on a rigid slab, with imaginary modes and those under 50 cm⁻¹ raised to that, which understates the entropy of what is loosely bound.", "°C": [200, 300, 400], "forward": {"rev-vdW-DF2_zero_point_change_to_the_top_eV": -0.17, "rev-vdW-DF2_prefactor_over_the_top_at_300_°C_per_s": "3.8e+11", "log10_rate_constant_per_s": {"rev-vdW-DF2": [0.0, 2.0, 3.5], "r²SCAN+rVV10": [-0.3, 1.8, 3.3], "optB88-vdW": [-0.7, 1.5, 3.0], "RPBE": [-2.2, 0.3, 2.0], "range": [2.2, 1.7, 1.5], "range_without_RPBE": [0.7, 0.5, 0.5]}}, "backward": {"rev-vdW-DF2_zero_point_change_to_the_top_eV": 0.0, "rev-vdW-DF2_prefactor_over_the_top_at_300_°C_per_s": "1.0e+13", "log10_rate_constant_per_s": {"rev-vdW-DF2": [-1.4, 1.1, 2.9], "r²SCAN+rVV10": [-0.8, 1.6, 3.3], "optB88-vdW": [-3.0, -0.1, 1.8], "RPBE": [-0.6, 1.8, 3.5], "range": [2.4, 1.9, 1.7], "range_without_RPBE": [2.2, 1.7, 1.5]}}, "from_the_gas": {"about": "Of an ideal gas that is trapped at every collision, and then either leaves or takes this step, on 15 sites a nm².", "collisions_per_site_and_s_at_10_Pa": [9600.0, 8800.0, 8100.0], "log10_chance_per_collision": {"rev-vdW-DF2": [-11.6, -10.1, -9.1], "r²SCAN+rVV10": [-11.7, -10.2, -9.1], "optB88-vdW": [-11.3, -9.9, -8.9], "RPBE": [-20.1, -17.2, -15.1], "range": [8.8, 7.3, 6.2], "range_without_RPBE": [0.4, 0.3, 0.2]}}}, "in_rev-vdW-DF2": {"apart": {"cyclo[CH2CH2CH2CH2CH2]*": "no bond to the slab", "cyclo[CH2CH2CH2CH2CH]*": "C to 1 Al", "H*": "H to 1 Al"}, "along_the_path": {"before": {"eV_against_the_top_on_the_structures_mesh": -1.22, "parting_C4–H6_Å": 1.11, "bonded": "no bond to the slab"}, "top": {"eV_against_the_top_on_the_structures_mesh": 0.0, "parting_C4–H6_Å": 1.59, "bonded": "C to 1 Al; H to 1 Al and 1 Cu"}, "after": {"eV_against_the_top_on_the_structures_mesh": -0.86, "parting_C4–H6_Å": 2.69, "bonded": "C to 1 Al; H to 1 Cu"}}, "at_the_top": {"bonds_to_the_slab_Å": {"C4–Al(s)": [2.23], "H6–Al(s)": [1.74], "H6–Cu(s)": [1.8]}, "own_bonds_Å": {"C1–C4": 1.54, "C4–C7": 1.53, "C7–C10": 1.54, "C1–C13": 1.54, "C10–C13": 1.53}, "bader_charge_e": -0.6, "bader_charges_e": {"C1": 0.04, "C4": -0.39, "C7": 0.02, "C10": 0.04, "C13": 0.04}, "work_function_eV": {"clean": 4.09, "with_it": 3.82}, "d_band_centre_of_the_bonded_atoms_when_clean_eV": -3.45, "largest_move_of_a_slab_atom_Å": 0.17, "wavenumbers_cm-1": "1086i 49 51 62 95 153 181 263 412 543 637 762 805 843 847 877 892 910 957 992 1015 1059 1126 1145 1158 1204 1226 1257 1280 1292 1298 1417 1426 1436 1442 1450 2758 2889 2905 2925 2939 2950 2964 2988 2998", "structure_Å": "C1 0.00 0.00 3.31; H2 -0.56 0.62 4.02; H3 -0.73 -0.68 2.83; C4 0.75 0.89 2.30; H5 0.29 1.89 2.20; H6 0.98 -0.31 1.26; C7 2.21 0.97 2.74; H8 2.87 0.42 2.03; H9 2.58 2.01 2.78; C10 2.26 0.27 4.11; H11 3.24 -0.18 4.32; H12 2.05 1.00 4.92; C13 1.12 -0.76 4.03; H14 1.45 -1.61 3.40; H15 0.82 -1.16 5.01; Al(s) 0.14 0.74 0.16; Cu(s) 1.17 -1.56 -0.01"}}, "notes": ["In RPBE the reactant lies above the free molecule at this structure, so that method's rates here mean little.", "No barrier was sought between the gas and its adsorbed state."], "run_times": ["a search for a fragment's poses with the learned potential PET-MAD (130 atoms): 833 s on 16 vCPUs (AMD EPYC).", "a search for a step's saddles with the learned potential PET-MAD (130 atoms): 1,462 s on 16 vCPUs (Intel Xeon).", "rev-vdW-DF2 search for a saddle and its ends in our DFT code, with the learned potential PET-MAD choosing the steps, 2 runs (130 atoms): 1,306 to 2,416 s each on 16 vCPUs (AMD EPYC, Intel Xeon).", "rev-vdW-DF2 relaxation of a slab in our DFT code (115 atoms): 109 s on 16 vCPUs (Intel Xeon).", "rev-vdW-DF2 single point on a slab in our DFT code, with a search for lower electronic states, 3 runs (115 to 130 atoms): 36 to 612 s each on 16 vCPUs (AMD EPYC, Intel Xeon).", "r²SCAN+rVV10 single point on a slab in our DFT code, with a search for lower electronic states, 2 runs (115 to 130 atoms): 228 to 337 s each on 16 vCPUs (AMD EPYC).", "optB88-vdW single point on a slab in our DFT code, with a search for lower electronic states, 2 runs (115 to 130 atoms): 81 to 135 s each on 16 vCPUs (AMD EPYC, Intel Xeon).", "RPBE single point on a slab in our DFT code, with a search for lower electronic states, 2 runs (115 to 130 atoms): 85 to 88 s each on 16 vCPUs (AMD EPYC).", "searches for saddles and their ends with a learned potential, and not DFT (130 atoms): 34 s on one shared H100.", "rev-vdW-DF2 force constants of an adsorbate by finite differences in our DFT code, 3 runs (130 atoms): 886 to 1,387 s each on 16 vCPUs (AMD EPYC, Intel Xeon)."]}